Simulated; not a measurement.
{"formula": "CaSnO3", "space_group": "R-3", "property": "point defect", "of": {"defect": "Cr on Sn's site"}, "method": {"name": "HSE06 supercell at one k-point, with the atoms held where r²SCAN left them after a search in PBEsol, and corrected for its size", "program": "VASP 6.6.1, with our DFT code for the band gap and the permittivities, and pydefect 0.10.1 for the correction", "known_error": "Twelve levels of V to Ni in five semiconductors, none an oxide or halide, lay 0.2 eV too near the valence band on average and up to 0.75."}, "notes": ["VASP then ran HSE06 on four of the defect's structures and on the perfect cell, with the atoms held. Those are the states that were stable in r²SCAN or might become so, and the hybrid hasn't tested any other charge. The valence-band top is the perfect cell's highest level, moved by r²SCAN's step from its k-point to the true top, and the gap of 4.8 eV is HSE06's by our DFT code. These values leave out spin–orbit coupling, which hardly changes the ground state's gap.", "Only the nearest neighbours are listed, so longer bonds may be left out.", "The remaining notes are on the crystal's structure and ground state.", "A real form can lie above another if it is made at high pressure or temperature. DFT can also misrank two forms, as r²SCAN puts rutile above anatase, and hcp Co above bcc.", "The gap in r²SCAN is typically 20 to 30% too narrow, by our tests."], "caution": "Some of these results are doubtful; see the notes after them.", "structure": {"cell": {"a": 5.502, "c": 15.3}, "sites": [["Ca", "6c", 0, 0, 0.1376], ["Sn", "6c", 0, 0, 0.3456], ["O", "18f", 0.0195, 0.3885, 0.924]], "relaxed_in": "r²SCAN", "starting_structure": "a measured one from the Crystallography Open Database"}, "values": {"host_band_gap_eV": 4.79, "stable_charges": [2, 1, 0, -1], "transition_levels": [{"charges": "+2/+1", "above_valence_band_eV": 0.59, "below_conduction_band_eV": 4.21}, {"charges": "+1/0", "above_valence_band_eV": 1.4, "below_conduction_band_eV": 3.39}, {"charges": "0/-1", "above_valence_band_eV": 2.55, "below_conduction_band_eV": 2.25}]}, "ground_state": {"method": "r²SCAN", "program": "our DFT code", "energy_above_hull_meV_per_atom": 13, "magnetic_order": "none"}, "notes_on_the_results": {"notes": ["Charges from +2 to −2 were calculated, in a supercell of 60 atoms whose images lie 9.8 Å apart. There, at one mean-value k-point, away from Γ, VASP relaxed 29 defect structures with PBEsol, and then, with r²SCAN, the best at each charge that the defect held. A relaxation stops, often at its first step in the second functional, once it is predicted to gain under 4 meV more in the first or 8 meV in the second, and that gain is counted. One that runs out of steps may have up to 50 meV left. The size correction (after Kumagai and Oba) uses a static permittivity of 10.1.", "As the Fermi level rises through the gap, the defect's charge goes from +2 to +1, then 0, then −1. (+2/+1) lies 0.59 eV above the valence-band top and 4.21 eV below the conduction-band bottom. (+1/0) lies 1.40 eV above the valence-band top and 3.39 eV below the conduction-band bottom. (0/−1) lies 2.55 eV above the valence-band top and 2.25 eV below the conduction-band bottom.", "Counting from the valence-band top, the study from r²SCAN's energies, in the same gap, has (+2/+1) at 1.19 eV; (+1/0) at 1.91 eV; (0/−1) at 2.93 eV.", "At a charge of +2, it has 6 O at 1.72 to 2.02 Å, where Sn had 6 O at 2.06 to 2.12 Å. At a charge of +1, with one unpaired electron and 82% of the atoms' spin on one Cr, it has 6 O at 1.73 to 2.10 Å, where Sn had 6 O at 2.06 to 2.12 Å. At a charge of 0, with two unpaired electrons and 92% of the atoms' spin on one Cr, it has 6 O at 1.84 to 2.10 Å, where Sn had 6 O at 2.06 to 2.12 Å. At a charge of −1, with three unpaired electrons and 97% of the atoms' spin on one Cr, it has 6 O at 2.01 to 2.04 Å, where Sn had 6 O at 2.06 to 2.12 Å.", "At a charge of +2, HSE06 leaves a force of 1.1 eV/Å, net of any in the perfect cell, on an atom, so that state might gain up to some tenths of an eV by relaxing.", "At a charge of 0 and −2 at least one starting structure didn't settle, or rearranged the whole cell, and is left out. Where Cr has a partly filled d or f shell, its levels are less sure, since its structures and spins are r²SCAN's, and a hybrid too can misplace such a shell.", "HSE06 often makes so wide a gap too narrow, by a few tenths of an eV or, in the widest, by over 2 eV, so levels may lie further from one edge or both than is given, and one just inside the true gap may be missed.", "The remaining notes are on the crystal's structure and ground state.", "The crystal lies 13 meV per atom above another structure of this formula, a measured one (COD 9015404) in space group Pnma."]}, "run_times": {"this_property": ["Our DFT code, HSE06 single point with band energies (10 atoms, 50 k-points, bands at 2 k-points): 24 s on 16 vCPUs (AMD EPYC).", "Our DFT code, r²SCAN single point with band energies (10 atoms, 196 k-points, bands at 4 k-points): 8 s on 4 vCPUs (AMD EPYC).", "Our DFT code, r²SCAN DFPT Γ-point phonons, permittivity and Born charges with their ground state (10 atoms, 4×4×4 k-mesh, further k-points of its own for the field's response): 13 s on 16 vCPUs (AMD EPYC).", "pydefect, finite-size charge corrections, 23 runs: 1 to 3 s each on 4 vCPUs (AMD EPYC), summing to 49 s.", "Its runs, timed or not, include those on the perfect crystal, and the semilocal search for the defect's structures."]}}